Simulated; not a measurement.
{"material": "C2/m TaTe₂(20-1) on I4/mmm VNi₃(112)", "family": "joints between two conductors", "design": {"substrate": "VNi3", "film": "TaTe2", "fit": 1}, "method": "One abrupt interface between two stoichiometric slabs in vacuum, at 0 K, with the film strained to the substrate. Each crystal was relaxed beforehand in r²SCAN+rVV10 in VASP. The learned potential PET-MAD ranked its faces and endings, and with D3 chose the arrangement, and but for a ferromagnet set the film's thinning and inner displacements and each slab's far face, which DFT holds as they are. r²SCAN+rVV10 in our DFT code (PAW, 480 eV, dipole correction) relaxed up to 6 Å on each side of the interface, and the same atoms of each slab alone, for up to three pairs of endings. The values are those of the pair with the highest work of separation less what its two cuts cost in the potential.", "check_against_measurements": {"summary": "The works were compared with published values for 30 pairs. The 6 pairs of solid elements, whose values rest on estimated surface energies, were 0.27 J/m² off (root mean square), but the 24 of a metal on a carbide, nitride or boride, mostly measured as liquid drops and then raised by 28% (the median by which the solid metals' calculated surface energies exceed their liquids' measured surface tensions), were 1.3 J/m² too high on average, and their differences hardly beat predicting none (1.15 against 1.26 J/m²). The work functions of 41 faces, nearly all of elements, were 0.31 eV off, and 0.11 eV too low on average. Works between other compounds, and the distance, are unchecked. About a fifth of the library was added after this comparison: most of its magnets, ordered alloys and semimetals, every crystal of over 24 atoms, and those with Pr, Nd or a noble gas.", "properties": {"work of separation": {"bar": "missed, with an error in a change of 1.18 J/m², against a bar of 0.45 and 1.44 for predicting no change", "least_change_taken_as_resolved": "1.45 J/m²"}, "contact potential": {"bar": "missed, with an error in a change of 0.41 eV, against a bar of 0.30 and 0.82 for predicting no change", "least_change_taken_as_resolved": "0.45 eV"}}}, "warnings": ["Nothing tests whether the two crystals would react, or whether this interface could be grown. Other faces, endings or oxygen contents can give very different values."], "substrate": {"formula": "VNi3", "space_group": "I4/mmm", "lattice_lengths_A": [3.484, 3.484, 7.109], "face": "(112)", "cells_in_the_ending": 1, "outer_planes_before_relaxing": "VNi₃, VNi₃ at 2.0 Å", "bare_work_function_eV": 5.16}, "film": {"formula": "TaTe2", "space_group": "C2/m", "lattice_lengths_A": [14.91, 3.671, 9.456], "face": "(20-1)", "cells_in_the_ending": 1, "outer_planes_before_relaxing": "Te₂, Te at 0.6 Å, Ta₃ at 2.0 Å", "bare_work_function_eV": 4.92}, "fit": "3 cells of TaTe₂(20-1) on 5 of VNi₃(112), with [1-12] along [20-1], in 106.5 Å² and 174 atoms; the film is strained by +4.6% and −4.5% in the plane and +0.5% along its normal", "values": {"work_of_separation_J_per_m2": 1.65, "shortest_distance_across_A": 2.4, "contact_potential_eV": -0.24}, "standard_errors": {}, "definitions": {"work_of_separation_J_per_m2": "The energy to part the interface into two relaxed slabs, with the film still strained.", "shortest_distance_across_A": "The shortest distance between an atom of the substrate and one of the film.", "contact_potential_eV": "The film's work function less the substrate's, on the bare faces that join."}, "search": ["the learned potential PET-MAD, with D3's dispersion, relaxed 32 placings, and has a work of separation of 1.86 J/m² for this one", "VNi₃ ends, before relaxing and in one cell of its face, in VNi₃, VNi₃ at 2.0 Å", "TaTe₂ ends, before relaxing and in one cell of its face, in Te₂, Te at 0.6 Å, Ta₃ at 2.0 Å"], "other_endings": [], "bonding": "shortest distance across 2.40 Å (Te–Ni, the film's atom first); contacts within 1.17 times their covalent radii and 0.7 Å of both atoms' shortest: Te–Ni 13.1 per nm² at 2.40–2.94 Å, Te–V 6.6 per nm² at 2.67–3.22 Å", "structure": {"cell_A": [[-8.65, 4.927, 0.0], [-4.325, -9.854, 0.0], [0.0, 0.0, 38.4]], "symbols": "V Ni Ni Ni V Ni Ni Ni V Ni Ni Ni V Ni Ni Ni V Ni Ni Ni V Ni Ni Ni V Ni Ni Ni V Ni Ni Ni V Ni Ni Ni V Ni Ni Ni V Ni Ni Ni V Ni Ni Ni V Ni Ni Ni V Ni Ni Ni V Ni Ni Ni V Ni Ni Ni V Ni Ni Ni V Ni Ni Ni V Ni Ni Ni V Ni Ni Ni V Ni Ni Ni V Ni Ni Ni V Ni Ni Ni V Ni Ni Ni V Ni Ni Ni V Ni Ni Ni V Ni Ni Ni V Ni Ni Ni V Ni Ni Ni V Ni Ni Ni Te Te Te Ta Ta Ta Te Te Te Te Te Te Ta Ta Ta Te Te Te Te Te Te Ta Ta Ta Te Te Te Te Te Te Ta Ta Ta Te Te Te Te Te Te Ta Ta Ta Te Te Te Te Te Te Ta Ta Ta Te Te Te", "substrate_atoms": 120, "positions_from_the_learned_potential_A": [[-6.99, -2.46, 7.77], [-7.01, -4.93, 7.69], [-4.85, -3.71, 7.71], [-4.85, -1.21, 7.71], [-5.61, -4.93, 9.66], [-5.59, -2.46, 9.69], [-7.75, -1.24, 9.72], [-7.75, -3.69, 9.72], [-8.51, -2.46, 11.73], [-8.52, -4.93, 11.72], [-6.35, -3.7, 11.71], [-6.35, -1.23, 11.71], [-7.15, -4.92, 13.72], [-7.14, -2.47, 13.75], [-4.98, -1.23, 13.72], [-4.97, -3.69, 13.72], [-5.73, -2.47, 15.75], [-5.74, -4.92, 15.73], [-7.91, -3.7, 15.8], [-7.9, -1.24, 15.78], [-8.66, -4.91, 17.85], [-8.63, -2.45, 17.9], [-6.46, -1.25, 17.75], [-6.46, -3.69, 17.74], [-6.99, 2.46, 7.77], [-7.01, 0.0, 7.69], [-4.85, 1.22, 7.71], [-9.18, -6.14, 7.71], [-5.61, -0.0, 9.66], [-5.59, 2.46, 9.69], [-7.75, 3.69, 9.72], [-7.75, 1.24, 9.72], [-8.51, 2.46, 11.73], [-8.52, 0.0, 11.72], [-6.35, 1.23, 11.71], [-10.68, -6.16, 11.71], [-7.14, -0.0, 13.71], [-7.13, 2.46, 13.74], [-9.3, -6.16, 13.75], [-4.98, 1.23, 13.73], [-5.73, 2.46, 15.8], [-5.75, 0.01, 15.76], [-7.9, 1.22, 15.75], [-7.87, 3.71, 15.77], [-8.62, -0.01, 17.72], [-8.66, 2.48, 17.74], [-10.83, -6.12, 17.83], [-6.52, 1.21, 17.8], [-2.67, -2.46, 7.77], [-2.69, -4.93, 7.69], [-9.18, 1.22, 7.71], [-9.18, 3.71, 7.71], [-9.93, -0.0, 9.66], [-1.27, -2.46, 9.69], [-3.43, -1.24, 9.72], [-3.43, -3.69, 9.72], [-4.19, -2.46, 11.73], [-4.2, -4.93, 11.72], [-2.03, -3.7, 11.71], [-2.03, -1.23, 11.71], [-2.81, -4.93, 13.7], [-2.8, -2.46, 13.7], [-0.64, -1.23, 13.73], [-9.29, 1.23, 13.73], [-1.38, -2.46, 15.73], [-10.04, -0.01, 15.73], [-3.56, -3.71, 15.7], [-3.56, -1.22, 15.68], [-4.34, -4.93, 17.65], [-4.28, -2.48, 17.65], [-2.19, -1.2, 17.65], [-2.13, -3.7, 17.65], [-6.99, -7.39, 7.77], [-2.69, 0.0, 7.69], [-4.85, -8.64, 7.71], [-4.85, -6.14, 7.71], [-1.28, -0.0, 9.66], [-5.59, -7.39, 9.69], [-7.75, -6.17, 9.72], [-3.43, 1.24, 9.72], [-8.51, -7.39, 11.73], [-4.2, 0.0, 11.72], [-6.35, -8.62, 11.71], [-6.35, -6.16, 11.71], [-2.81, 0.01, 13.69], [-7.13, -7.38, 13.73], [-4.97, -6.16, 13.73], [-4.96, -8.62, 13.73], [-5.72, -7.38, 15.77], [-1.39, 0.01, 15.75], [-3.58, 1.23, 15.71], [-7.89, -6.14, 15.76], [-4.34, 0.0, 17.62], [-8.66, -7.36, 17.72], [-6.49, -6.12, 17.73], [-6.49, -8.6, 17.7], [-11.32, -2.46, 7.77], [-11.34, -4.93, 7.69], [-9.18, -3.71, 7.71], [-9.18, -1.21, 7.71], [-9.93, -4.93, 9.66], [-9.91, -2.46, 9.69], [-3.43, -6.17, 9.72], [-12.08, -3.69, 9.72], [-4.19, -7.39, 11.73], [-12.85, -4.93, 11.72], [-10.68, -3.7, 11.71], [-10.68, -1.23, 11.71], [-11.45, -4.93, 13.73], [-11.45, -2.47, 13.74], [-9.29, -1.24, 13.74], [-9.29, -3.7, 13.76], [-10.04, -2.47, 15.81], [-10.05, -4.94, 15.82], [-12.21, -3.7, 15.75], [-3.57, -6.16, 15.74], [-4.32, -9.82, 17.73], [-4.32, -7.38, 17.77], [-10.79, -1.22, 17.71], [-10.8, -3.66, 17.76], [-4.36, -6.42, 30.71], [-9.3, -0.86, 30.66], [-6.78, -3.61, 30.22], [-4.33, -4.5, 28.79], [-10.99, -2.11, 28.74], [-7.53, -1.35, 28.71], [-5.09, -2.25, 27.3], [-2.56, -5.01, 26.82], [-8.96, -2.72, 26.78], [-6.83, -3.47, 23.6], [-4.62, -6.08, 23.62], [-9.07, -0.62, 23.41], [-6.63, -1.33, 21.94], [-3.36, -0.81, 21.97], [-11.19, -1.51, 21.96], [-8.9, -2.6, 20.43], [-5.04, -1.98, 19.91], [-2.73, -4.72, 19.9], [-1.48, 0.15, 30.71], [-10.74, -4.15, 30.66], [-8.22, -6.9, 30.22], [-5.77, -7.79, 28.79], [-8.11, 4.46, 28.74], [-8.97, -4.64, 28.71], [-6.53, -5.53, 27.3], [-4.0, -8.3, 26.82], [-10.4, -6.01, 26.78], [-8.3, -6.75, 23.93], [-1.7, 0.44, 23.93], [-10.79, -3.95, 23.3], [-8.49, -5.05, 21.86], [-4.53, -3.82, 21.9], [-8.73, 4.66, 21.91], [-10.61, -5.91, 20.34], [-6.43, -5.34, 20.13], [-4.19, -7.98, 20.21], [-2.92, -3.13, 30.71], [-7.85, 2.42, 30.66], [-5.34, -0.33, 30.22], [-2.89, -1.22, 28.79], [-9.55, 1.17, 28.74], [-6.09, 1.93, 28.71], [-3.65, 1.04, 27.3], [-1.12, -1.73, 26.82], [-7.52, 0.56, 26.78], [-5.3, -0.11, 23.94], [-3.04, -2.79, 23.94], [-7.81, 2.57, 23.41], [-5.38, 1.78, 21.94], [-6.51, -7.59, 21.93], [-10.0, 1.57, 21.88], [-7.55, 0.72, 20.27], [-3.66, 1.23, 19.9], [-1.37, -1.5, 19.9]], "relaxed_positions_A": [[-6.99, -2.46, 7.77], [-7.01, -4.93, 7.69], [-4.85, -3.71, 7.71], [-4.85, -1.21, 7.71], [-5.61, -4.93, 9.66], [-5.59, -2.46, 9.69], [-7.75, -1.24, 9.72], [-7.75, -3.69, 9.72], [-8.51, -2.46, 11.73], [-8.52, -4.93, 11.72], [-6.35, -3.7, 11.71], [-6.35, -1.23, 11.71], [-7.14, -4.93, 13.72], [-7.13, -2.47, 13.75], [-4.97, -1.23, 13.73], [-4.97, -3.69, 13.72], [-5.72, -2.47, 15.76], [-5.73, -4.91, 15.74], [-7.91, -3.7, 15.82], [-7.89, -1.24, 15.8], [-8.66, -4.91, 17.87], [-8.62, -2.46, 17.94], [-6.44, -1.26, 17.76], [-6.44, -3.69, 17.75], [-6.99, 2.46, 7.77], [-7.01, 0.0, 7.69], [-4.85, 1.22, 7.71], [-9.18, -6.14, 7.71], [-5.61, -0.0, 9.66], [-5.59, 2.46, 9.69], [-7.75, 3.69, 9.72], [-7.75, 1.24, 9.72], [-8.51, 2.46, 11.73], [-8.52, 0.0, 11.72], [-6.35, 1.23, 11.71], [-10.68, -6.16, 11.71], [-7.13, -0.01, 13.72], [-7.12, 2.46, 13.75], [-9.29, -6.16, 13.76], [-4.97, 1.23, 13.74], [-5.71, 2.46, 15.81], [-5.73, -0.01, 15.77], [-7.89, 1.22, 15.77], [-7.87, 3.71, 15.78], [-8.61, -0.01, 17.75], [-8.64, 2.48, 17.77], [-10.79, -6.14, 17.84], [-6.5, 1.23, 17.79], [-2.67, -2.46, 7.77], [-2.69, -4.93, 7.69], [-9.18, 1.22, 7.71], [-9.18, 3.71, 7.71], [-9.93, -0.0, 9.66], [-1.27, -2.46, 9.69], [-3.43, -1.24, 9.72], [-3.43, -3.69, 9.72], [-4.19, -2.46, 11.73], [-4.2, -4.93, 11.72], [-2.03, -3.7, 11.71], [-2.03, -1.23, 11.71], [-2.79, -4.94, 13.7], [-2.79, -2.47, 13.71], [-0.63, -1.23, 13.73], [-9.28, 1.23, 13.73], [-1.36, -2.47, 15.74], [-10.03, -0.01, 15.73], [-3.56, -3.71, 15.71], [-3.54, -1.23, 15.7], [-4.33, -4.93, 17.69], [-4.27, -2.49, 17.67], [-2.16, -1.22, 17.66], [-2.11, -3.7, 17.65], [-6.99, -7.39, 7.77], [-2.69, 0.0, 7.69], [-4.85, -8.64, 7.71], [-4.85, -6.14, 7.71], [-1.28, -0.0, 9.66], [-5.59, -7.39, 9.69], [-7.75, -6.17, 9.72], [-3.43, 1.24, 9.72], [-8.51, -7.39, 11.73], [-4.2, 0.0, 11.72], [-6.35, -8.62, 11.71], [-6.35, -6.16, 11.71], [-2.8, 0.0, 13.7], [-7.12, -7.38, 13.74], [-4.96, -6.16, 13.73], [-4.96, -8.62, 13.74], [-5.71, -7.38, 15.79], [-1.38, 0.0, 15.76], [-3.56, 1.23, 15.73], [-7.88, -6.14, 15.78], [-4.3, -0.0, 17.67], [-8.64, -7.38, 17.73], [-6.46, -6.13, 17.75], [-6.47, -8.6, 17.71], [-11.32, -2.46, 7.77], [-11.34, -4.93, 7.69], [-9.18, -3.71, 7.71], [-9.18, -1.21, 7.71], [-9.93, -4.93, 9.66], [-9.91, -2.46, 9.69], [-3.43, -6.17, 9.72], [-12.08, -3.69, 9.72], [-4.19, -7.39, 11.73], [-12.85, -4.93, 11.72], [-10.68, -3.7, 11.71], [-10.68, -1.23, 11.71], [-11.44, -4.93, 13.73], [-11.44, -2.47, 13.75], [-9.28, -1.24, 13.74], [-9.29, -3.71, 13.76], [-10.03, -2.48, 15.82], [-10.04, -4.95, 15.83], [-12.21, -3.7, 15.77], [-3.57, -6.16, 15.76], [-4.31, -9.82, 17.77], [-4.3, -7.39, 17.81], [-10.76, -1.22, 17.72], [-10.78, -3.67, 17.76], [-4.45, -6.4, 30.76], [-9.38, -0.85, 30.71], [-6.87, -3.6, 30.26], [-4.42, -4.49, 28.83], [-11.08, -2.1, 28.79], [-7.62, -1.34, 28.76], [-5.18, -2.23, 27.35], [-2.65, -5.0, 26.87], [-9.05, -2.7, 26.83], [-6.78, -3.45, 23.61], [-4.62, -6.08, 23.59], [-9.02, -0.59, 23.4], [-6.55, -1.27, 21.99], [-3.36, -0.75, 22.01], [-11.14, -1.48, 22.0], [-8.83, -2.58, 20.47], [-5.04, -1.96, 19.91], [-2.66, -4.74, 19.9], [-1.56, 0.17, 30.76], [-10.83, -4.13, 30.71], [-8.31, -6.88, 30.26], [-5.86, -7.77, 28.83], [-8.2, 4.47, 28.79], [-9.06, -4.62, 28.76], [-6.62, -5.52, 27.35], [-4.09, -8.28, 26.87], [-10.49, -5.99, 26.83], [-8.28, -6.73, 24.02], [-1.65, 0.44, 23.98], [-10.79, -3.94, 23.33], [-8.51, -5.06, 21.93], [-4.44, -3.76, 21.9], [-8.73, 4.66, 21.93], [-10.58, -5.91, 20.34], [-6.45, -5.34, 20.18], [-4.19, -7.96, 20.25], [-3.01, -3.11, 30.76], [-7.94, 2.44, 30.71], [-5.42, -0.31, 30.26], [-2.98, -1.2, 28.83], [-9.64, 1.19, 28.79], [-6.18, 1.95, 28.76], [-3.74, 1.05, 27.35], [-1.21, -1.71, 26.87], [-7.61, 0.58, 26.83], [-5.26, -0.11, 24.04], [-3.01, -2.78, 23.98], [-7.8, 2.59, 23.46], [-5.36, 1.77, 22.02], [-6.54, -7.62, 21.97], [-10.01, 1.61, 21.9], [-7.51, 0.76, 20.28], [-3.69, 1.26, 19.94], [-1.39, -1.47, 19.92]], "largest_force_eV_per_A": 0.044}, "run_times": ["structure search with the learned potential PET-MAD and D3 (174 atoms): 323 s on 16 vCPUs (AMD EPYC).", "r²SCAN+rVV10 relaxation of a slab in our DFT code, 3 runs (54 to 174 atoms): 75 to 592 s each on 16 vCPUs (AMD EPYC).", "r²SCAN+rVV10 single point of a slab in our DFT code (174 atoms): 476 s on 60 vCPUs (AMD EPYC).", "r²SCAN+rVV10 single point of a slab in our DFT code, 2 runs (54 to 120 atoms): 65 to 272 s each on 16 vCPUs (AMD EPYC)."]}